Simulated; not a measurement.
{"property": "capture of carriers at a defect's level", "host": "α-quartz SiO₂", "formula": "SiO2", "space_group": "P3_221", "defect": "F on a site of O next to Mg on a site of Si", "symbol": "F_O–Mg_Si", "level": "(+2/+1)", "series": ["Capture at the levels of F_O–Mg_Si in α-quartz SiO₂", "Capture at the (+2/+1) level of F_O in α-quartz SiO₂, alone and with a neighbouring defect", "Capture at the (+2/+1) level of Mg_Si in α-quartz SiO₂, alone and with a neighbouring defect"], "method": "Every value is calculated by DFT, and not measured, in our plane-wave PAW DFT code. Each is under its method's name: the screened hybrid HSE06; DD-r²SCAN, which is r²SCAN with a share of 1/ε∞ = 0.417 of unscreened exact exchange; the middle-range hybrid HISS; or plain r²SCAN, whose gap is too narrow. The cell has 144 sites, on r²SCAN's lattice, with one mean-value k-point and smooth cutoffs centred on 510 eV (HSE06 and HISS) and 570 eV (DD-r²SCAN and r²SCAN). Each charge's start came from a search of many sites, shapes and spins in r²SCAN and HSE06, on an earlier build. HSE06 relaxed those starts. To find two states that a downhill path joins, one charge's structure is then given the other charge and relaxed. Each method relaxed both states at those spins, and followed each along the line through the minima, with closed shells kept unpolarised. Lower electronic states were searched for at both minima's structures, and not at the other points. The points take a looser SCF tolerance than the default, which moved a test's energy by under 0.2 meV. Where the carrier leaves its orbital on the defect, the difference of the two curves is extended as a straight line. Levels have Kumagai and Oba's correction (Phys. Rev. B 89, 195205), and count from that method's own band edges. The ions beyond the cell are added, as a second vibration that a point charge displaces, to the relaxation energies, Huang–Rhys factors, light, barriers and cross-sections. Cross-sections follow Alkauskas, Yan and Van de Walle (Phys. Rev. B 90, 075202), on each method's anharmonic curves. All take HSE06's electron–phonon coupling with the bands within 26 meV of the edge, uncorrected for the cell's charge, and a point charge's Sommerfeld factor at HSE06's harmonic mean mass. That analysis is by our own code. There is no spin–orbit coupling, dispersion term, vibrational entropy or narrowing of the gap by vibrations.", "lab_check": {"result": "This kind missed most of the marks that were set before it was compared with measurements. Only its levels passed. The figures are HSE06's, mostly for Si, Ge and GaN, and no gate oxide or silicon nitride was checked.", "levels": "Passed in HSE06 and DD-r²SCAN, and missed in the other two. 55 of 57 were found, and missed by 0.13 eV on average (10% of the gap), and by up to 0.67. DD-r²SCAN's missed by 0.13, HISS's by 0.18 and r²SCAN's by 0.28. Differences within a host missed by 0.14 eV, which is 90% of their mean size, though those over 0.2 eV had the right sign in 93% of pairs. The only three in oxides (Ga₂O₃ and ZnO) were all about 0.4 eV too shallow (34 to 71% of their depth). HSE06's gaps of GaN and AlN are 8% too narrow, and the other hybrids' 5 to 16% too wide. Oxides' gaps may be further off.", "relaxation_energies": "Missed. 20 were too large by 0.17 eV on average (53% of the measured mean), as an offset and not a factor, and the other hybrids' were larger still. In GaN about 0.07 eV of that comes from how the measured ones are defined. Changes within a host were good to 28%, and those over 0.1 eV had the right sign in 96% of pairs. Ten phonon energies were 37% too low, largely as they leave out the ions beyond the cell.", "light": "Missed. All 16 energies were too low, by 0.45 eV on average (17%; DD-r²SCAN's missed by 12% and HISS's by 11%) and by up to 1.3 in ZnO, though changes over 0.2 eV within a host all had the right sign. Ten widths in GaN were within 11% on average, but their order was unreliable.", "cross_sections": "Missed badly. 30 of 44 got a value. The 16 that release under three times their relaxation energy were off by a median factor of 10, and by up to 10⁵. The other 14 were off by a median factor of about 6,000, and by up to 10¹⁰ or more, nearly all too low, as were all 7 at attractive centres.", "barriers": "Missed. The cross-sections' own had a value for only 11, which missed by 0.02 eV on average, or as much as their size. Of the 16 classical barriers on the curves, 8 were under 0.1 eV, and the rest were 0.12 to 2.3 eV. So a high barrier or a small cross-section here doesn't show that the real capture is slow."}, "known_error": "A random sample, of 69 levels of 25 defects, was repeated in HSE06 in a cell about twice as large, at one k-point. In gaps over 2 eV the levels moved by 0.3% of the gap on average, the relaxation energies by 1.5% of their mean and the barriers by 5% of theirs. In narrower gaps those were 1.3%, 7% and 27%, the last mostly in a few cases. Cross-sections typically moved under twofold, but at worst by over 10⁵ (in Ge). By the later, fuller set of those repeats, about one in nine distances between the minima, and one in seven Huang–Rhys factors, moved by 10% or more. Searching 26 crossings in all coordinates changed their barriers by about 20% of their mean, and lowered 5 by over 0.1 eV. In a small cell, VASP's HSE06 repeated 172 sums of the two relaxation energies to 0.3% of their mean in the wider gaps, and to 0.5% in the narrower. In one more it ended in another electronic state, and was 55% higher. A barrier that rests on an extended curve is rough. Searching 61 defects again, with three times the random moves, found a lower state at 7 of their 183 stable charges (4%).", "definitions": "Q is the mass-weighted distance along the straight line from the higher charge's minimum (x = 0) to the lower's (x = 1). A charge's relaxation energy is its energy at the other's structure above its own minimum. Its phonon energy is from the cell's curvature along Q about that minimum, and its Huang–Rhys factor counts the phonons in its relaxation. A barrier on the curves is the least classical energy at which the two states meet, with the carrier at its band's edge. Tunnelling or a crossing off the line can make a real activation energy far lower, and a repulsive centre's field adds to it. Marcus's is (released − λ)²/4λ, for the mean relaxation energy λ, where the two are within twofold. A capture is inverted if it releases more than the final charge's relaxation energy. Light's energies are vertical ones, between the level and that band's edge. They're given where they lie in the gap and both charges keep the carrier on the defect, and don't show that it glows. A width is at half height, for a Gaussian. It takes one vibration along the line for all those in the cell, and so is narrower than they would give wherever soft and stiff ones both take part. A cross-section is for direct capture by many phonons alone, into one final structure, and is the coefficient over √(3kT/m), with the density-of-states mass. It leaves out capture through excited or hydrogen-like states, other vibrations, Auger capture and light, so a real one can be far larger. The carrier is taken to be in its band, though many oxides trap holes by themselves. A host's atom between the sites, with an empty site beside it, has sometimes just swung aside by about 1 Å, with its bonds whole. A small v is a vacancy.", "notes_with_values_in_HSE06_unless_they_name_another_method": ["Some of these results are doubtful; see the notes after them."], "band_gap_eV": {"HSE06": 7.82, "DD-r²SCAN": 10.58, "HISS": 8.97, "r²SCAN": 6.61}, "level_above_valence_band_eV": {"HSE06": 0.51, "DD-r²SCAN": 2.27, "HISS": 1.14, "r²SCAN": -0.26}, "distance_between_the_minima_u½Å": {"HSE06": 2.53, "DD-r²SCAN": 2.52, "HISS": 2.52, "r²SCAN": 2.43}, "longest_move_of_an_atom_Å": {"HSE06": 0.3, "DD-r²SCAN": 0.31, "HISS": 0.3, "r²SCAN": 0.26}, "part_of_each_relaxation_energy_from_ions_beyond_the_cell_eV": 0.33, "states": [{"charge": 2, "net_spin_μB": 1, "structure_in_HSE06": "One Mg lies between the sites, with 1 F at 2.00 Å and 5 O at 2.05 to 2.46 Å. One F lies on a 2-fold site of O, with 1 Si at 1.65 Å and 1 Mg at 2.00 Å. A 4-fold site of Si is empty, 1.76 Å from the Mg and 1.84 Å from the F. Those two atoms are 2.00 Å apart. Of the host's other atoms, these have drawn together: O–O from 2.65 to 1.45 Å.", "relaxation_is_a_rough_one_from_an_extended_curve_in": "HSE06 and r²SCAN", "relaxation_energy_eV": {"HSE06": 1.38, "DD-r²SCAN": 1.64, "HISS": 1.59, "r²SCAN": 1.03}, "phonon_energy_meV": {"HSE06": 37, "DD-r²SCAN": 40, "HISS": 39, "r²SCAN": 33}, "Huang_Rhys_factor": {"HSE06": 31.0, "DD-r²SCAN": 36.0, "HISS": 35.0, "r²SCAN": 24.0}}, {"charge": 1, "net_spin_μB": 0, "structure_in_HSE06": "One Mg lies between the sites, with 4 O at 1.85 to 2.48 Å and 1 F at 1.98 Å. One F lies on a 2-fold site of O, with 1 Si at 1.63 Å and 1 Mg at 1.98 Å. A 4-fold site of Si is empty, 1.58 Å from the Mg and 1.88 Å from the F. Those two atoms are 1.98 Å apart. Of the host's other atoms, these have drawn together: O–O from 2.65 to 1.46 Å.", "relaxation_energy_eV": {"HSE06": 1.65, "DD-r²SCAN": 1.78, "HISS": 1.76, "r²SCAN": 1.47}, "phonon_energy_meV": {"HSE06": 44, "DD-r²SCAN": 47, "HISS": 47, "r²SCAN": 42}, "Huang_Rhys_factor": {"HSE06": 32.0, "DD-r²SCAN": 33.0, "HISS": 33.0, "r²SCAN": 30.0}}], "electron_capture": {"reaction": "F_O–Mg_Si(+2) + e⁻ → F_O–Mg_Si(+1)", "centre": "attractive", "energy_released_eV": {"HSE06": 7.31, "DD-r²SCAN": 8.31, "HISS": 7.83, "r²SCAN": 6.86}, "barrier_on_the_curves_eV": {"HSE06": "over 2.5", "DD-r²SCAN": "over 2.5", "HISS": "over 2.5", "r²SCAN": "over 2.5"}, "Marcus's_barrier_eV": {"HSE06": "over 2.5", "DD-r²SCAN": "over 2.5", "HISS": "over 2.5", "r²SCAN": "over 2.5"}, "emitted_light_eV": {"HSE06": 5.66, "DD-r²SCAN": 6.53, "HISS": 6.07, "r²SCAN": 5.4}, "its_width_at_0_K_eV": {"HSE06": 0.73, "DD-r²SCAN": 0.75, "HISS": 0.75, "r²SCAN": 0.71}, "absorbed_light_that_frees_the_carrier_eV": {"DD-r²SCAN": 9.95}, "doubts_on_the_cross_section": "In HSE06 the capture releases over three times its relaxation energy, where one vibration gives far too little, and other routes usually take over. The coupling along the line is very weak, as it is where symmetry forbids it, so other vibrations, or a band just past the edge, may carry the capture. An attractive centre often captures much faster through its hydrogen-like states.", "direct_multiphonon_cross_section_at_300_K_cm²": {"HSE06": "under 1e-24", "DD-r²SCAN": "under 1e-24", "HISS": "under 1e-24", "r²SCAN": "under 1e-24"}, "in_HSE06": {"coupling_eV_per_u½Å": 0.0019, "coupling_taken_at": "F_O–Mg_Si(+2)", "Sommerfeld_factor_at_300_K": 51.0}}, "hole_capture": {"reaction": "F_O–Mg_Si(+1) + h⁺ → F_O–Mg_Si(+2)", "centre": "repulsive", "energy_released_eV": {"HSE06": 0.51, "DD-r²SCAN": 2.27, "HISS": 1.14, "r²SCAN": -0.26}, "barrier_on_the_curves_eV": {"DD-r²SCAN": 0.07, "HISS": 0.04}, "Marcus's_barrier_eV": {"HSE06": 0.17, "DD-r²SCAN": 0.05, "HISS": 0.04, "r²SCAN": 0.45}, "emitted_light_eV": {"DD-r²SCAN": 0.63}, "absorbed_light_that_frees_the_carrier_eV": {"HSE06": 2.16, "DD-r²SCAN": 4.05, "HISS": 2.9, "r²SCAN": 1.21}, "no_cross_section": "No usable electron–phonon coupling was obtained."}, "agreement_between_methods": {"the_level_lies": {"in the gap's lower half": "HSE06, DD-r²SCAN and HISS", "outside the gap": "r²SCAN"}, "the_lower_barrier_on_the_curves_is": {"the hole's": "HSE06, DD-r²SCAN, HISS and r²SCAN"}, "the_electron's_capture_is": {"inverted": "HSE06, DD-r²SCAN, HISS and r²SCAN"}, "the_hole's_capture_is": {"not inverted": "HSE06, HISS and r²SCAN", "inverted": "DD-r²SCAN"}, "range_of_λ_among_the_hybrids_as_percent_of_its_mean": 12}, "atoms_in_HSE06": {"orbital_that_takes_the_carrier": "By Löwdin's projections at x = 0.5 and one k-point, which can make like atoms differ, it has 76% on O3 (mostly p) and 12% on O7 (mostly p), and 1% on the half of the atoms that is furthest from the defect.", "bonds_and_near_distances_that_change_most_Å_from_+2_to_+1": ["O4–Mg1 2.208 → 2.483", "O3–Mg1 2.081 → 1.852", "O5–Mg1 2.457 → 2.673", "Si2–O3 1.677 → 1.564", "O6–Si2 1.593 → 1.635", "Si2–O7 1.616 → 1.656"], "columns": "atom | place at x = 0, in Å from the defect's middle | move to x = 1, in Å | moments at x = 0 and 1, in μB | Bader charges likewise", "nearest_atoms": ["Mg1 | 0.48 0.41 0.90 | -0.23 -0.19 0.01 | 0.01 0.00 | 1.79 1.78", "F1 | -0.55 0.58 -0.81 | -0.01 0.01 -0.06 | 0.00 0.00 | -0.89 -0.89", "O1 | 0.61 -2.01 -0.54 | 0.06 0.04 -0.09 | 0.02 0.00 | -0.74 -0.76", "O2 | 1.57 -1.14 0.13 | 0.03 0.02 -0.03 | 0.00 0.00 | -0.94 -0.93", "Si1 | -1.51 1.14 -2.02 | -0.03 0.01 -0.02 | 0.00 0.00 | 3.36 3.36", "O3 | -0.86 -1.08 1.47 | 0.02 -0.07 0.05 | 0.80 0.00 | -0.94 -1.65", "O4 | 1.27 2.47 0.85 | 0.00 0.01 0.03 | 0.00 0.00 | -1.69 -1.69", "O5 | 2.40 -0.09 2.34 | 0.05 -0.04 0.04 | 0.00 0.00 | -1.68 -1.68", "Si2 | -2.49 -1.20 1.82 | 0.13 0.03 0.02 | 0.03 0.00 | 3.33 3.33", "O6 | -3.33 -0.77 0.54 | 0.03 0.02 0.03 | 0.01 0.00 | -1.66 -1.68", "O7 | -2.44 -0.06 2.97 | -0.18 0.04 0.04 | 0.11 0.00 | -1.60 -1.67"]}, "curves_in_HSE06": {"columns": "x | Q in u½Å | the cell's energy in eV above its own minimum, of F_O–Mg_Si(+2) | of F_O–Mg_Si(+1). Brackets mark a point that the curve leaves out, as one charge's electrons are changing their state there or before it, and a dash one that wasn't obtained.", "points": ["-1.55 | -3.93 | 2.618 | 7.555", "-1.15 | -2.91 | 1.409 | 5.485", "-0.76 | -1.91 | 0.602 | 3.767", "-0.36 | -0.92 | 0.139 | 2.357", "0.00 | 0.00 | 0.000 | 1.320", "0.25 | 0.63 | 0.066 | 0.766", "0.50 | 1.26 | 0.264 | 0.352", "0.75 | 1.90 | 0.587 | 0.091", "1.00 | 2.53 | (0.989) | 0.000", "1.31 | 3.32 | (1.492) | 0.154", "1.61 | 4.08 | – | 0.616", "1.91 | 4.83 | – | 1.417", "2.21 | 5.59 | – | 2.618"]}, "host_crystal": {"primitive_cell_Å": ["4.9192 0.0000 0.0000", "-2.4596 4.2602 0.0000", "0.0000 0.0000 5.4160"], "supercell_matrix": [[-2, 1, 0], [-2, -3, 0], [2, 1, 2]], "nearest_image_Å": 13, "means_over_directions_in_r²SCAN": {"optical_permittivity": 2.4, "static_permittivity": 4.5, "mean_longitudinal_optical_phonon_meV": 124}, "masses_of_one_band_and_valley_in_HSE06": {"electron": {"density_of_states": 0.49, "harmonic_mean": 0.49}, "hole": {"density_of_states": 4.2, "harmonic_mean": 3.0}}}, "notes_on_the_results": {"notes_with_values_in_HSE06_unless_they_name_another_method": ["In F_O–Mg_Si(+2), Mg has left its site.", "In F_O–Mg_Si(+1), Mg has left its site.", "In r²SCAN the search's lowest F_O–Mg_Si(+1) had a net spin of 2 μB, but that method's values here are at HSE06's spin.", "In r²SCAN the level lies outside the gap, so one of the two charges would give up its carrier to a band.", "A level that involves a strongly relaxed state can depend on the cell. "]}, "run_times": ["HSE06 relaxation and search for lower electronic states in our DFT code, 3 runs (144 atoms): 18 to 33 s each on one H100.", "HSE06 in our DFT code: both charges' relaxations, the points of both curves, and the searches for lower electronic states (144 atoms): 138 s on one H100.", "HSE06 relaxation of the perfect supercell, and band edges in the primitive cell, in our DFT code (144 atoms): 15 s on one H200.", "HSE06 electron–phonon couplings with the band edges in our DFT code (144 atoms): 121 s on one H100.", "DD-r²SCAN in our DFT code: both charges' relaxations, the points of both curves, and the searches for lower electronic states (144 atoms): 225 s on one H100.", "DD-r²SCAN relaxation of the perfect supercell, and band edges in the primitive cell, in our DFT code (144 atoms): 16 s on one H200.", "HISS in our DFT code: both charges' relaxations, the points of both curves, and the searches for lower electronic states (144 atoms): 220 s on one H100.", "HISS relaxation of the perfect supercell, and band edges in the primitive cell, in our DFT code (144 atoms): 24 s on one H200.", "r²SCAN in our DFT code: both charges' relaxations, the points of both curves, and the searches for lower electronic states (144 atoms): 656 s on 32 vCPUs (AMD EPYC 9755).", "r²SCAN relaxation of the perfect supercell, and band edges in the primitive cell, in our DFT code (144 atoms): 10 s on 32 vCPUs (AMD EPYC)."]}